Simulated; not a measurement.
{"formula": "V2Mn3Al", "space_group": "P4/mmm", "property": "magnetic moments under pressure", "method": {"name": "r²SCAN, from cells of slightly less and more volume with the shape and atoms relaxed, at 0 K", "program": "dft", "known_error": "In our tests of r²SCAN on three strongly magnetic metals, the net moment's fall with pressure was within 12% of the measured one in two of them, but three times too small in YFe₂, and in 29 crystals whose d ln m/d ln V was 1 or more, another meta-GGA found no magnetic order in half, and typically differed by a factor of two in the rest."}, "notes": ["r²SCAN can give V, Cr or Mn moments that are too large, or that the real metal lacks, and may then make it far too soft. In one test, on ten metals in which a third or more of the atoms were of those elements and had at least 1 μB, three bulk moduli were 24 to 43% below the measured ones, and the rest within 18%.", "The remaining notes are on the crystal's structure and ground state.", "r²SCAN can give a metal moments that are too large, or that the real one lacks, and can choose the wrong order.", "r²SCAN's large moments on V or Mn made several metals' volumes over 5% too large in our tests."], "caution": "The crystal's structure or ground state is in some doubt; see the notes after the results.", "values": {"log_moment_slope_with_log_volume": 1.25, "hydrostatic_bulk_modulus_GPa": 83.6}, "structure": {"cell": {"a": 3.053, "c": 8.887}, "sites": [["V", "2g", 0, 0, 0.1712], ["Mn", "1c", 0.5, 0.5, 0], ["Mn", "2h", 0.5, 0.5, 0.3272], ["Al", "1b", 0, 0, 0.5]], "relaxed_in": "r²SCAN", "starting_structure": "a calculated one from the Alexandria database"}, "ground_state": {"method": "r²SCAN", "program": "dft", "energy_above_hull_meV_per_atom": 28, "magnetic_order": "ferrimagnetic"}, "notes_on_the_results": {"notes": ["With 2% less and more volume (steps of 0.02 in ln V), and the shape and atoms relaxed, in the same magnetic order, the pressure changes by +1.66 and −1.69 GPa, which is a bulk modulus of 83.6 GPa. Each 1% of volume changes a by 0.36% and c by 0.28%.", "The integral of the spin density's size, which is 2.49 μB per atom, changes by −2.65% when squeezed and by +2.34% when stretched, so d ln m/d ln V is 1.25. The net moment changes by −0.150 and +0.117 μB per formula unit.", "The remaining notes are on the crystal's structure and ground state.", "Another structure of this formula, one from Alexandria in space group Cmmm, lies 25 meV per atom below the crystal."]}, "run_times": {"this_property": ["r²SCAN relaxation in a fixed cell, 7 runs (6 atoms, 1,024 k-points, spin-polarised): from 12 s (1 step) to 27 s (4 steps) on 16 vCPUs (Intel Xeon), summing to 2.2 min."]}}